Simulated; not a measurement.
{"formula": "GaSe", "space_group": "P6_3/mmc", "property": "refractive index and optical absorption", "method": {"name": "r²SCAN+rVV10 by independent particles, moved to HSE06's gap, without excitons, local fields, phonons or spin–orbit coupling", "program": "dft", "known_error": "In our tests on 54 crystals with direct gaps over 1.2 eV, it missed the refractive index measured below the gap by 3% on average, while Abbe numbers were about a quarter too high, and absorption near the edge was often only half the measured."}, "notes": ["Local fields would lower the index and the absorption most for light polarised perpendicular to its layers. In our tests on four layered semiconductors, that index less the one within the layers was 0.2 to 0.6 too high, so a large birefringence may be half the real one, and a small one many times too small or of the wrong sign.", "The onsets share the error of HSE06's gap. In our tests on 150 semiconductors to which it gave 1 to 4 eV, HSE06 missed the measured gap by 0.3 eV on average, and was up to about 1 eV too narrow in ionic ones.", "The remaining notes are on the crystal's structure and ground state.", "The gap in r²SCAN+rVV10 is typically 20 to 30% too narrow, by our tests."], "caution": "Some of these results are doubtful; see the notes after them.", "values": {"refractive_index_at_long_wavelengths": 2.67, "electronic_permittivity": 7.12, "refractive_index_at_589_nm": 2.89, "refractive_index_at_589_nm_by_polarisation": {"across c": 2.88, "along c": 2.92}, "birefringence_at_long_wavelengths": 0.054, "birefringence_at_589_nm": 0.035, "abbe_number": null, "onset_of_direct_absorption_at_1_per_μm_eV": 2.13, "onset_above_band_gap_eV": 0.24, "onset_of_direct_absorption_at_10_per_μm_eV": 3.55, "direct_absorption_at_589_nm_per_μm": 0.95, "efficiency_of_an_ideal_solar_cell_0.5_μm_thick_by_direct_absorption_percent": 17.5}, "measured": ["Measured: electronic permittivity 7.44 (hexagonal, in the basal plane).", "Measured: electronic permittivity 5.76 (hexagonal, along c).", "Measured on GaSe (phase not stated): refractive index 3 (at 514 nm, coarsely rounded value).", "Measured on GaSe (phase not stated): refractive index 2.83 (single crystal, at 5300 nm, in the basal plane, 293 K).", "Measured on GaSe (phase not stated): refractive index 2.47 (along c, THz range).", "Measured on GaSe (phase not stated): refractive index 2.94 (at 589 nm).", "Measured on GaSe (phase not stated): refractive index 2.81 (single crystal, at 10600 nm, in the basal plane, 293 K).", "Measured on GaSe (phase not stated): refractive index 2.46 (single crystal, at 5300 nm, along c, 293 K).", "Measured on GaSe (phase not stated): refractive index 2.81 (single crystal, at 3391.3 nm, in the basal plane).", "Measured on GaSe (phase not stated): refractive index 2.767 (at 632.8 nm, along c).", "Measured on GaSe (phase not stated): size of the birefringence 0.373 (single crystal, negative uniaxial).", "Measured on GaSe (phase not stated): size of the birefringence 0.35 (single crystal, approximate).", "Measured on GaSe (phase not stated): size of the birefringence 0.373 (single crystal, negative (ne < no))."], "structure": {"cell": {"a": 3.754, "c": 16.118}, "sites": [["Ga", "4f", "1/3", "2/3", 0.1746], ["Se", "4f", "1/3", "2/3", 0.6027]], "relaxed_in": "r²SCAN+rVV10", "starting_structure": "a measured one from the Crystallography Open Database"}, "ground_state": {"method": "r²SCAN+rVV10", "program": "dft", "energy_above_hull_meV_per_atom": 0, "magnetic_order": "none"}, "notes_on_the_results": {"notes": ["Every transition is moved up by 0.42 eV, which makes the least direct gap 1.88 eV, as in HSE06. That is also its band gap.", "The transition across r²SCAN+rVV10's least direct gap, at Γ, is allowed: its Kane energy 2|p|²/m is 3.0 eV, as a mean over polarisations (0.00 across c and 9.0 along c).", "Some polarisation reaches 1 per μm at 1.91 eV, and at 3.15 eV all of them do, a spread of 1.24 eV. By axis, it is first reached at 3.15 eV across c and 1.91 eV along c.", "Up to 9 eV, the mean ε₂, smoothed, has peaks of 20 at 5.3 eV and 10 at 7.5 eV.", "Light of 589 nm lies above the direct gap, so the index there is the real part of a complex one, which we haven't tested and which can change fast with the wavelength. The mean index rises by 0.1207 from 656 to 486 nm, for an Abbe number of 15.7, which doesn't count, since the crystal absorbs at or near those wavelengths.", "Sunlight (AM1.5G) offers 17.3 mA/cm² above the band gap of 1.88 eV, of which a film 500 nm thick on a mirror, with no reflection at its front, absorbs 12.1. With only the radiative loss of a perfect absorber with that gap, a film's efficiency would be 17.5%."]}, "run_times": {"this_property": ["HSE06 single point with band energies (8 atoms, 98 k-points, bands at 3 k-points): 46 s on 16 vCPUs (AMD EPYC).", "r²SCAN+rVV10 single point with independent-particle optics, 2 runs (8 atoms, 128 k-points): 11 s (1 k-point for the optics, 13 empty bands) and 2.5 min (37 empty bands) on 4 vCPUs (AMD EPYC).", "Together these used 23 vCPU-minutes."]}}